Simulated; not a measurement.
{"material": "amorphous SiO₂/largely crystalline HfO₂ with an oxide layer of 75% Sn and 25% W", "family": "dipole layers between amorphous silica and largely crystalline hafnia", "design": {"dopant": "Sn", "codopant": "W", "share": 25}, "added_cations_1e14_per_cm2": {"Sn": 5.44, "W": 1.81}, "method": "Learned potentials made this structure. NEP89 quenched the two films, and PET-MAD relaxed them, and then, with every mass set to 25 u, melted the middle of the stack at 5000 K, held it at 3200 K for 4.5 ps, cooled it to 1400 K in 9 ps and then to 100 K, and relaxed it. r²SCAN at 500 eV (PAW, Γ point, dipole correction) then relaxed it for up to 12 steps, towards 0.12 eV/Å. Atoms tagged 0 stayed where the potentials put them, and those tagged 2 moved as one body. The undoped stacks' and crystalline oxides' values were calculated beforehand in the DFT code, with the same PAW files. A threshold shift is the vacuum step of a blank, which is the same stack with a layer of HfO₂, less this stack's.", "check_against_measurements": "This method missed its check: for six elements, differences between mean shifts were 0.32 V off, where 0.25 was allowed and predicting no change gives 0.44. That supports a large change's direction, and not its size. The other quantities are unchecked. No measured shift was compared for Sn. No measured shift was compared for W.", "limits": "There is no silicon channel, gate metal or fixed charge, and the layer was put at the interface by hand. The potentials have no explicit long-range electrostatics. PET-MAD's energies favour large dipoles more than r²SCAN's do, so it probably exaggerates differences between layers. The slab's free faces can set its gap. The melt's height is fixed by an assumed volume for each oxide, which the added thickness mostly repeats.", "note": "This is one small glass. Its step scatters from glass to glass by 0.6 to 1.2 V, depending on the layer, so only the mean of many is a prediction. A state's shares are as the DFT code divides it among the atoms, and another division would give other shares.", "zero_of_the_shifts": "The blank only adds HfO₂ to HfO₂, which should shift nothing, yet its vacuum step lies 0.26 ± 0.05 V from that of the stack with no layer, for an unknown cause. So the zero of these shifts is unsure by about that much, and those from the blank were mostly more negative than the measured ones. This layer's mean shift is negative from the blank and positive from the stack with no layer, so the calculation doesn't show which way it moves a threshold.", "threshold_shift_of_all_cells_V": {"mean": -0.111, "standard_error": 0.076, "cells": 116, "mean_from_the_stack_with_no_layer": 0.153}, "r2SCAN": {"vacuum_step_hafnia_less_silica_eV": -1.215, "slab_gap_eV": 3.05, "highest_filled_state_shares": {"Si": 0.01, "O": 0.96, "Hf": 0.03, "W": 0.0, "Sn": 0.01}, "lowest_empty_state_shares": {"Si": 0.06, "O": 0.57, "Hf": 0.02, "W": 0.02, "Sn": 0.33}, "threshold_shift_V": -0.564, "largest_force_left_eV_per_angstrom": 0.092, "dopants": {"Sn": {"effective_coordination_number": 4.96, "oxygen_bond_angstrom": 2.018, "share_of_its_oxygens_on_Si": 0.57, "share_of_its_oxygens_on_Hf": 0.43}, "W": {"effective_coordination_number": 4.37, "oxygen_bond_angstrom": 1.82, "share_of_its_oxygens_on_Si": 0.11, "share_of_its_oxygens_on_Hf": 0.78}}, "Si_O_Si_bridges": 38, "oxygens_on_one_Si": 20, "O_O_bonds": 0}, "structure_from_the_learned_potentials": {"cell_angstrom": [10.5, 10.5, 30.0], "elements": "Si O O Si O O O O O O O O O O Si O O O O Si O Si O Si O O O Si O O Si O Si Si O O O O O Si O O Si Si Si Si Si O O O O O O Si Si O O O Si Si Si Si O O O O O O Si Si O O O O O Hf O O Hf Hf O O O Hf Hf O Hf O Hf O O Hf O O O O O O O O O O Hf Hf O Hf O Hf Hf Hf O O Hf O O O O O O O O Hf O O O O O O Hf O O Hf O Hf Hf O Hf O Hf Hf Hf O O O O W O O W O O O O O O O O O Sn O Sn O O O O Sn Sn Sn Sn O", "tags": "01100000110010110111111101010010011001101110101111100110110000110000011012222112121222122211122222122121112111112111221112112121122211112221212211111111111111111111111111", "positions_angstrom": [[5.218, 5.362, 8.127], [8.953, 4.97, 18.877], [8.429, 4.426, 9.898], [4.324, 3.213, 6.238], [1.137, 1.319, 6.054], [6.629, 0.207, 6.256], [0.399, 10.289, 8.208], [4.559, 6.758, 7.568], [0.181, 7.342, 12.456], [3.372, 7.413, 11.1], [2.836, 3.386, 5.596], [2.194, 7.564, 6.784], [0.777, 8.674, 10.287], [7.838, 1.337, 8.374], [2.206, 2.568, 9.438], [0.027, 6.074, 9.907], [4.456, 1.588, 6.367], [8.859, 9.457, 9.368], [8.101, 6.949, 9.525], [0.166, 1.674, 11.354], [5.083, 5.365, 9.715], [4.209, 8.458, 10.174], [1.68, 5.244, 11.836], [4.294, 2.848, 11.67], [0.028, 6.51, 5.636], [4.332, 9.92, 10.843], [10.154, 7.907, 7.789], [0.326, 6.088, 11.491], [5.563, 3.87, 5.362], [4.366, 4.037, 7.661], [0.027, 2.08, 15.938], [4.326, 9.26, 6.416], [7.028, 4.199, 6.064], [9.111, 5.708, 9.154], [2.84, 6.323, 17.079], [3.38, 8.829, 8.78], [7.637, 2.713, 6.272], [5.719, 7.861, 10.025], [4.681, 4.325, 12.245], [1.472, 2.885, 6.333], [7.081, 5.902, 11.634], [9.255, 10.062, 12.513], [7.063, 7.302, 10.757], [0.607, 7.782, 6.466], [9.215, 6.181, 17.717], [0.201, 0.11, 6.587], [7.677, 9.98, 12.167], [3.731, 2.104, 12.997], [2.993, 1.175, 9.382], [7.493, 3.239, 12.094], [7.372, 8.392, 11.93], [1.792, 2.91, 7.924], [9.182, 0.542, 6.275], [8.031, 4.582, 11.463], [8.321, 0.462, 9.649], [9.522, 5.233, 7.685], [5.134, 1.871, 10.695], [3.246, 3.484, 10.407], [10.381, 8.952, 9.021], [7.81, 1.194, 6.772], [5.103, 0.162, 6.808], [3.623, 8.076, 7.355], [9.471, 1.291, 10.375], [7.195, 0.203, 10.773], [5.194, 0.178, 8.416], [0.514, 9.245, 5.752], [6.644, 5.122, 7.359], [0.252, 3.848, 5.86], [9.777, 5.136, 6.098], [4.478, 0.663, 9.805], [9.178, 1.528, 15.271], [8.309, 4.967, 5.376], [4.968, 7.438, 17.792], [5.452, 8.47, 22.813], [5.453, 5.751, 22.629], [1.955, 7.006, 24.21], [1.954, 5.752, 22.629], [4.071, 4.019, 17.885], [8.767, 6.212, 20.583], [5.45, 1.75, 24.202], [1.859, 9.507, 19.025], [3.7, 0.457, 24.567], [3.734, 4.778, 21.03], [7.201, 9.588, 23.099], [0.202, 4.343, 23.116], [1.949, 3.225, 22.82], [3.716, 8.764, 18.711], [7.198, 2.897, 24.636], [8.949, 1.75, 24.205], [8.951, 3.228, 22.824], [7.22, 4.621, 20.948], [5.366, 6.122, 20.571], [7.165, 10.327, 20.888], [7.201, 8.152, 24.633], [1.945, 0.502, 22.615], [8.956, 5.756, 22.635], [8.948, 0.503, 22.616], [1.954, 8.472, 22.812], [4.658, 0.004, 18.622], [0.199, 2.897, 24.638], [5.45, 0.499, 22.615], [3.657, 1.717, 20.514], [3.701, 4.34, 23.109], [0.258, 3.221, 19.316], [0.219, 4.511, 20.985], [1.49, 4.816, 16.471], [3.703, 8.154, 24.631], [1.956, 5.741, 20.479], [7.275, 4.606, 15.644], [7.171, 3.612, 19.095], [0.959, 0.776, 16.355], [3.783, 9.662, 20.916], [5.452, 7.004, 24.211], [1.657, 4.622, 18.861], [8.871, 7.422, 18.729], [0.124, 9.753, 20.965], [7.198, 0.456, 24.572], [3.705, 5.709, 24.584], [0.28, 7.068, 20.41], [0.226, 8.692, 16.898], [8.746, 2.438, 19.55], [3.702, 9.588, 23.095], [5.835, 2.188, 19.349], [5.564, 5.698, 15.767], [7.203, 5.709, 24.589], [7.255, 3.469, 17.144], [8.953, 8.475, 22.821], [3.578, 7.106, 20.004], [3.894, 2.08, 18.312], [5.452, 3.224, 22.817], [0.21, 5.71, 24.592], [1.948, 1.75, 24.203], [0.345, 1.77, 20.738], [1.975, 0.59, 20.453], [10.473, 8.695, 19.111], [9.31, 10.223, 18.819], [0.203, 9.59, 23.097], [0.197, 0.455, 24.572], [8.955, 7.007, 24.217], [9.035, 0.666, 20.487], [7.201, 4.342, 23.114], [1.27, 9.281, 14.192], [3.699, 2.898, 24.633], [0.206, 8.153, 24.631], [3.937, 1.686, 16.36], [4.536, 5.713, 17.237], [0.729, 5.539, 14.797], [6.218, 3.035, 14.596], [1.407, 9.563, 15.956], [1.216, 0.537, 11.815], [8.717, 3.971, 14.408], [10.056, 2.448, 12.661], [2.981, 9.152, 16.64], [8.252, 6.102, 16.461], [7.024, 0.404, 13.345], [5.862, 5.333, 18.777], [0.941, 2.729, 10.403], [3.333, 4.456, 15.468], [7.933, 2.13, 13.744], [0.016, 3.174, 17.172], [3.588, 5.471, 11.074], [1.904, 1.886, 18.762], [9.586, 5.086, 12.093], [7.065, 7.191, 20.776], [1.061, 2.92, 14.969], [4.222, 2.829, 14.803], [0.093, 4.126, 13.655], [0.511, 9.245, 12.213], [5.33, 0.558, 20.534], [0.247, 6.158, 17.336]]}, "structure_after_r2SCAN": {"cell_angstrom": [10.5, 10.5, 30.0], "elements": "Si O O Si O O O O O O O O O O Si O O O O Si O Si O Si O O O Si O O Si O Si Si O O O O O Si O O Si Si Si Si Si O O O O O O Si Si O O O Si Si Si Si O O O O O O Si Si O O O O O Hf O O Hf Hf O O O Hf Hf O Hf O Hf O O Hf O O O O O O O O O O Hf Hf O Hf O Hf Hf Hf O O Hf O O O O O O O O Hf O O O O O O Hf O O Hf O Hf Hf O Hf O Hf Hf Hf O O O O W O O W O O O O O O O O O Sn O Sn O O O O Sn Sn Sn Sn O", "tags": "01100000110010110111111101010010011001101110101111100110110000110000011012222112121222122211122222122121112111112111221112112121122211112221212211111111111111111111111111", "positions_angstrom": [[5.218, 5.362, 8.127], [8.777, 4.615, 18.825], [8.407, 4.349, 9.867], [4.324, 3.213, 6.238], [1.137, 1.319, 6.054], [6.629, 0.207, 6.256], [0.399, 10.289, 8.208], [4.559, 6.758, 7.568], [0.027, 7.252, 12.435], [3.361, 7.405, 11.099], [2.836, 3.386, 5.596], [2.194, 7.564, 6.784], [0.764, 8.619, 10.281], [7.838, 1.337, 8.374], [2.187, 2.531, 9.434], [-0.02, 6.007, 9.92], [4.456, 1.588, 6.367], [8.85, 9.427, 9.35], [8.049, 6.881, 9.496], [0.144, 1.583, 11.356], [5.069, 5.349, 9.714], [4.199, 8.446, 10.173], [1.678, 5.244, 11.818], [4.232, 2.839, 11.651], [0.028, 6.51, 5.636], [4.338, 9.905, 10.842], [10.154, 7.907, 7.789], [0.274, 5.99, 11.502], [5.563, 3.87, 5.362], [4.366, 4.037, 7.661], [-0.106, 1.835, 15.887], [4.326, 9.26, 6.416], [7.028, 4.199, 6.064], [9.078, 5.653, 9.155], [2.686, 6.055, 17.162], [3.38, 8.829, 8.78], [7.637, 2.713, 6.272], [5.693, 7.823, 10.0], [4.622, 4.306, 12.243], [1.472, 2.885, 6.333], [7.059, 5.802, 11.605], [9.178, 9.971, 12.469], [7.013, 7.204, 10.731], [0.607, 7.782, 6.466], [9.04, 5.857, 17.714], [0.201, 0.11, 6.587], [7.603, 9.868, 12.121], [3.594, 2.067, 12.928], [2.984, 1.144, 9.379], [7.444, 3.127, 12.043], [7.302, 8.289, 11.908], [1.792, 2.91, 7.924], [9.182, 0.542, 6.275], [7.997, 4.474, 11.431], [8.296, 0.425, 9.637], [9.522, 5.233, 7.685], [5.11, 1.871, 10.697], [3.218, 3.477, 10.37], [10.381, 8.952, 9.021], [7.81, 1.194, 6.772], [5.103, 0.162, 6.808], [3.623, 8.076, 7.355], [9.444, 1.243, 10.37], [7.152, 0.13, 10.734], [5.194, 0.178, 8.416], [0.514, 9.245, 5.752], [6.644, 5.122, 7.359], [0.252, 3.848, 5.86], [9.777, 5.136, 6.098], [4.476, 0.651, 9.809], [9.05, 1.326, 15.188], [8.309, 4.967, 5.376], [4.866, 7.09, 17.82], [5.271, 8.055, 22.748], [5.272, 5.336, 22.563], [1.774, 6.59, 24.145], [1.773, 5.336, 22.563], [3.89, 3.689, 17.89], [8.556, 5.843, 20.553], [5.269, 1.334, 24.137], [1.691, 9.105, 18.962], [3.519, 0.042, 24.501], [3.556, 4.386, 20.966], [7.02, 9.172, 23.034], [0.021, 3.927, 23.051], [1.768, 2.81, 22.755], [3.563, 8.399, 18.664], [7.018, 2.482, 24.571], [8.768, 1.335, 24.139], [8.771, 2.813, 22.758], [7.05, 4.234, 20.878], [5.17, 5.736, 20.53], [6.98, 9.961, 20.808], [7.02, 7.736, 24.567], [1.764, 0.086, 22.55], [8.775, 5.341, 22.57], [8.768, 0.088, 22.55], [1.773, 8.057, 22.747], [4.46, -0.333, 18.552], [0.019, 2.481, 24.572], [5.269, 0.084, 22.549], [3.47, 1.322, 20.476], [3.521, 3.924, 23.044], [0.08, 2.826, 19.287], [0.061, 4.097, 20.926], [1.34, 4.557, 16.544], [3.522, 7.738, 24.566], [1.779, 5.365, 20.425], [7.093, 4.362, 15.611], [7.015, 3.239, 19.025], [0.806, 0.516, 16.297], [3.63, 9.255, 20.824], [5.272, 6.588, 24.146], [1.476, 4.242, 18.797], [8.644, 7.077, 18.726], [-0.06, 9.336, 20.891], [7.018, 0.04, 24.506], [3.524, 5.293, 24.518], [0.1, 6.668, 20.357], [0.079, 8.402, 16.785], [8.574, 2.041, 19.477], [3.522, 9.173, 23.03], [5.653, 1.842, 19.306], [5.394, 5.431, 15.75], [7.022, 5.293, 24.524], [7.065, 3.172, 17.068], [8.772, 8.059, 22.756], [3.383, 6.711, 19.957], [3.721, 1.731, 18.266], [5.271, 2.809, 22.752], [0.029, 5.294, 24.527], [1.768, 1.334, 24.138], [0.163, 1.36, 20.687], [1.791, 0.188, 20.384], [10.312, 8.284, 19.03], [9.164, 9.826, 18.743], [0.023, 9.175, 23.032], [0.016, 0.04, 24.507], [8.774, 6.592, 24.152], [8.864, 0.257, 20.408], [7.021, 3.927, 23.049], [1.215, 9.081, 14.146], [3.519, 2.482, 24.567], [0.026, 7.738, 24.566], [3.776, 1.393, 16.286], [4.377, 5.384, 17.235], [0.59, 5.355, 14.866], [6.06, 2.816, 14.516], [1.289, 9.306, 15.921], [1.163, 0.425, 11.824], [8.566, 3.795, 14.376], [9.998, 2.325, 12.658], [2.861, 8.866, 16.597], [8.134, 5.803, 16.421], [6.916, 0.258, 13.297], [5.704, 4.974, 18.734], [0.94, 2.642, 10.427], [3.19, 4.211, 15.529], [7.82, 1.971, 13.677], [-0.148, 2.888, 17.148], [3.559, 5.463, 11.054], [1.737, 1.498, 18.714], [9.556, 4.943, 12.087], [6.86, 6.812, 20.768], [0.938, 2.72, 14.973], [4.07, 2.606, 14.792], [-0.047, 3.973, 13.701], [0.431, 9.142, 12.203], [5.15, 0.191, 20.469], [0.099, 5.925, 17.416]]}, "run_times": ["melt and quench of 2 cells with the learned potential PET-MAD, 64 runs (170 atoms): 2,104 to 5,144 s each on 4 vCPUs (AMD EPYC, Intel Xeon).", "r²SCAN relaxation, 128 runs (170 atoms): 124 to 938 s each on 16 vCPUs (AMD EPYC, Intel Xeon).", "HSE06 single point, 3 runs (170 atoms): 432 to 1,078 s each on 16 vCPUs (AMD EPYC, Intel Xeon)."]}